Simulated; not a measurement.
{"formula": "Nb5Ge3", "space_group": "I4/mcm", "property": "relaxed structure and ground state", "method": {"name": "r²SCAN", "program": "ABINIT 10.8.3", "in_general": "The crystal is relaxed with density functional theory in ABINIT, a plane-wave PAW code, using r²SCAN, a meta-GGA functional, with spin. DFT starts from a learned potential's guess (PET-MAD or PET-OMat) where that lies near the starting structure, and from the starting structure too where the guess goes far. A few collinear magnetic orders are tried wherever a moment survives, and the relaxation keeps the starting symmetry unless such an order lowers it. All this is at 0 K, for perfectly ordered crystals, without zero-point energy, spin–orbit coupling, a Hubbard U or long-range dispersion forces. ABINIT's PAW files are the JTH set, which was made with PBE."}, "values": {"volume_Å3_per_atom": 16.67, "density_g_per_cm3": 8.5, "formation_energy_eV_per_atom": -0.537, "band_gap_eV": 0.0, "magnetic_order": "none"}, "structure": {"cell": {"a": 10.188, "c": 5.14}, "sites": [["Nb", "4b", 0, 0.5, 0.25], ["Nb", "16k", 0.0757, 0.2224, 0], ["Ge", "4a", 0, 0, 0.25], ["Ge", "8h", 0.1654, 0.6654, 0]], "relaxed_in": "r²SCAN", "starting_structure": "a calculated one from the Materials Project", "before_relaxation": {"space_group": "I4/mcm", "cell": {"a": 10.213, "c": 5.162}, "sites": [["Nb", "4b", 0, 0.5, 0.25], ["Nb", "16k", 0.0757, 0.2223, 0], ["Ge", "4a", 0, 0, 0.25], ["Ge", "8h", 0.1652, 0.6652, 0]]}}, "notes_on_the_results": {"notes": ["Relaxed Nb₅Ge₃: space group I4/mcm, 16 atoms in the primitive cell, 16.67 Å³ per atom, 8.50 g/cm³", "Neighbours: Nb1 has 10 Nb (2 at 2.57 and 8 at 3.20 Å) and 4 Ge at 2.71 Å. Nb2 has 6 Ge at 2.70 to 2.96 Å and 9 Nb at 2.91 to 3.38 Å. Ge1 has 2 Ge at 2.57 Å and 8 Nb at 2.72 Å. Ge2 has 10 Nb (2 at 2.70, 4 at 2.71 and 4 at 2.96 Å).", "Formation energy: −0.537 eV per atom, from bcc Nb (space group Im-3m) and Ge (space group Fd-3m).", "Magnetism: no moments. No lower state came from starting with parallel spins.", "Band gap (r²SCAN): none, so it is a metal. The density of states at the Fermi level, averaged over about 0.1 eV, is 0.46 per eV per atom."]}, "run_times": {"this_calculation": ["ABINIT, r²SCAN single point, 4 runs (16 atoms): from 6.0 min (96 k-points, light settings) to 11 min (160 k-points) on 16 vCPUs, summing to 35 min.", "The learned potential PET-OMat, finite-difference Hessian to precondition DFT's relaxation, 2 runs (16 atoms): 11 to 12 s each on 4 vCPUs (AMD EPYC).", "ABINIT, r²SCAN relaxation, 2 runs (16 atoms): 17 min (160 k-points, 2 steps) and 24 min (81 k-points, 3 steps) on 16 vCPUs.", "ABINIT, r²SCAN single point with band energies (16 atoms, 160 k-points, bands at 72 k-points): 19 min on 16 vCPUs (AMD EPYC).", "Together these used 25 vCPU-hours."]}}